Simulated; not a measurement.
{"formula": "Ba2CaSnSe4", "space_group": "P2/m", "property": "electric field gradients and quadrupole couplings", "method": {"name": "r²SCAN+rVV10", "program": "dft", "known_error": "In our tests on 74 crystals, 83 quadrupole couplings of various elements lay typically 10% from the measured ones, and within 25% four times in five, though small ones can be far off."}, "notes": ["The gradients are for atoms at rest. Vzz is the tensor's principal value of largest size. A coupling is the size of eQVzz/h, for the isotope's tabulated quadrupole moment Q (Stone, IAEA, INDC(NDS)-0833, 2021). A site's number counts its element's sites in the structure's order.", "Spin–orbit coupling is left out, which can move the gradients at and beside Sn. In our tests it moved some heavy elements' by next to nothing, and Bi's in Bi₂Se₃ by over half.", "The remaining notes are on the crystal's structure and ground state.", "The gap in r²SCAN+rVV10 is typically 20 to 30% too narrow, by our tests."], "structure": {"cell": {"a": 7.681, "b": 4.445, "c": 7.739, "beta": 109.38}, "sites": [["Ba", "1a", 0, 0, 0], ["Ba", "1f", 0, 0.5, 0.5], ["Ca", "1e", 0.5, 0.5, 0], ["Sn", "1g", 0.5, 0, 0.5], ["Se", "2m", 0.2748, 0, 0.7617], ["Se", "2n", 0.2724, 0.5, 0.2532]], "relaxed_in": "r²SCAN+rVV10", "starting_structure": "a calculated one from the Alexandria database"}, "values": {"sites": {"Ba1": {"Vzz_1e21_V_per_m2": -3.09, "asymmetry": 0.03, "Vzz_axis": "at 49° to its shortest bond (to Se)", "isotope": "137Ba", "quadrupole_coupling_size_MHz": 17.6, "highest_NQR_line_MHz": 8.81}, "Ba2": {"Vzz_1e21_V_per_m2": -2.73, "asymmetry": 0.26, "Vzz_axis": "at 48° to its shortest bond (to Se)", "isotope": "137Ba", "quadrupole_coupling_size_MHz": 15.6, "highest_NQR_line_MHz": 7.88}, "Ca": {"Vzz_1e21_V_per_m2": 0.58, "asymmetry": 0.01, "isotope": "43Ca", "quadrupole_coupling_size_MHz": 0.573, "highest_NQR_line_MHz": 0.123}, "Sn": {"Vzz_1e21_V_per_m2": 0.35, "asymmetry": 0.17}, "Se1": {"Vzz_1e21_V_per_m2": 6.37, "asymmetry": 0.15}, "Se2": {"Vzz_1e21_V_per_m2": -6.39, "asymmetry": 0.01}}}, "ground_state": {"method": "r²SCAN+rVV10", "program": "dft", "energy_above_hull_meV_per_atom": 75, "magnetic_order": "none"}, "run_times": {"this_property": ["r²SCAN+rVV10 single point with electric field gradients (8 atoms, 144 k-points): 25 s on 4 vCPUs (AMD EPYC)."]}}